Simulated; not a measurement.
{"formula": "Y10B2Br15", "space_group": "P-1", "property": "relaxed structure and formation energy", "method": {"name": "r²SCAN+rVV10", "program": "dft"}, "notes": ["A learned potential took the relaxation's first steps, and DFT finished it. No distortion of lower symmetry was looked for, except any that an order of spins or orbitals brings, so the crystal may be unstable against one.", "The hull is built from a list of measured and predicted phases of these elements, in the same method. Most of those were relaxed by a learned potential and then loosely by DFT, which in a few left the potential's cell as it was.", "In our tests the cohesive energies of 22 transition metals missed by 0.4 eV per atom on average, and a compound carries its elements' errors in proportion.", "The states at the Fermi level are averaged over about 0.1 eV.", "A label such as Y1 counts that element's sites, in the structure's order.", "Our list of phases has no other structure of this formula, so none was compared."], "structure": {"cell": {"a": 8.902, "b": 9.692, "c": 10.476, "alpha": 91.09, "beta": 114.54, "gamma": 110.95}, "sites": [["Y", "2i", 0.1986, 0.5882, 0.7204], ["Y", "2i", 0.2755, 0.9245, 0.9507], ["Y", "2i", 0.3252, 0.2565, 0.1808], ["Y", "2i", 0.4155, 0.9616, 0.6744], ["Y", "2i", 0.4746, 0.2964, 0.9024], ["B", "2i", 0.4671, 0.817, 0.8753], ["Br", "1a", 0, 0, 0], ["Br", "2i", 0.0629, 0.3469, 0.232], ["Br", "2i", 0.1128, 0.7022, 0.4647], ["Br", "2i", 0.157, 0.0568, 0.6976], ["Br", "2i", 0.2253, 0.4081, 0.9416], ["Br", "2i", 0.2817, 0.7569, 0.1808], ["Br", "2i", 0.357, 0.1157, 0.4193], ["Br", "2i", 0.406, 0.4569, 0.6507]], "relaxed_in": "r²SCAN+rVV10", "before_relaxation": {"source": "a guess, made by putting other elements into another crystal's structure, and relaxing or resizing it with learned potentials", "space_group": "P-1", "cell": {"a": 8.957, "b": 9.779, "c": 10.566, "alpha": 91.1, "beta": 114.54, "gamma": 110.9}, "sites": [["Y", "2i", 0.2005, 0.5902, 0.7241], ["Y", "2i", 0.2767, 0.9246, 0.9523], ["Y", "2i", 0.3281, 0.2566, 0.181], ["Y", "2i", 0.4118, 0.9553, 0.6721], ["Y", "2i", 0.4729, 0.3001, 0.906], ["B", "2i", 0.4669, 0.8176, 0.8761], ["Br", "1a", 0, 0, 0], ["Br", "2i", 0.0595, 0.3422, 0.2258], ["Br", "2i", 0.1119, 0.6961, 0.4649], ["Br", "2i", 0.162, 0.0573, 0.7006], ["Br", "2i", 0.2228, 0.4088, 0.9429], ["Br", "2i", 0.2933, 0.7609, 0.1838], ["Br", "2i", 0.3581, 0.1146, 0.4187], ["Br", "2i", 0.4055, 0.4571, 0.655]]}}, "values": {"formation_energy_eV_per_atom": -1.771, "energy_above_hull_meV_per_atom": 0, "cohesive_energy_eV_per_atom": 4.67, "band_gap_eV": 0.0, "states_at_fermi_level_per_eV_per_atom": 0.31, "unenhanced_sommerfeld_coefficient_mJ_per_K2_per_mol_of_atoms": 0.73, "density_g_per_cm3": 4.65, "volume_Å3_per_atom": 27.88, "magnetic_order": "none", "dimensions_of_bonding": 3, "is_polar": false, "nearest_neighbours_Å": {"Y–B": 2.47, "Y–Br": 2.83}, "neighbours": {"Y1 and Y4": "1 B at 2.47 to 2.52 Å, 5 Br at 2.83 to 3.03 Å and 4 Y at 3.57 to 3.69 Å [YBBr₅ octahedron, angles 82 to 100°]", "Y2": "2 B at 2.64 and 2.66 Å, 4 Br at 2.92 to 3.02 Å and 7 Y at 3.39 to 3.76 Å [YB₂Br₄ octahedron, angles 79 to 100°]", "Y3": "1 B at 2.47 Å, 5 Br at 2.83 to 3.00 Å and 3 Y (1 at 3.58, 1 at 3.61 and 1 at 3.65 Å) [YBBr₅ octahedron, angles 81 to 97°]", "Y5": "1 B at 2.53 Å, 5 Br at 2.84 to 3.04 Å and 5 Y (2 at 3.55, 2 at 3.65 and 1 at 3.73 Å) [YBBr₅ octahedron, angles 82 to 101°]", "B": "6 Y at 2.47 to 2.66 Å", "Br1 and Br5": "4 Y at 2.88 to 3.02 Å", "Br2 and Br8": "3 Y at 2.84 to 3.04 Å", "Br3 and Br7": "3 Y at 2.83 to 3.03 Å", "Br4 and Br6": "3 Y at 2.84 to 2.93 Å"}, "lowest_mixture_of_other_formulas": [{"formula": "Y7BBr12", "space_group": "R-3", "share_of_atoms": 0.494, "formation_energy_eV_per_atom": -1.845, "structure_is_from": "Alexandria"}, {"formula": "Y4BBr5", "space_group": "C2/m", "share_of_atoms": 0.37, "formation_energy_eV_per_atom": -1.649, "structure_is_from": "Alexandria"}, {"formula": "Y4BBr6", "space_group": "C2/c", "share_of_atoms": 0.136, "formation_energy_eV_per_atom": -1.758, "structure_is_from": "the Materials Project"}], "energy_above_that_mixture_meV_per_atom": -10}, "notes_on_the_results": {"notes": ["Through its 4 to 5 Br, each Y shares edges with 1 to 4 Y, and corners with 4 to 8 Y (Y–Br–Y 76 to 180°). That count leaves out B.", "The formation energy is relative to hcp Y (ferromagnetic in r²SCAN+rVV10, unlike the real metal; the moments lower that metal by about 40 meV per Y atom), α-rhombohedral B and solid Br₂.", "The relaxed crystal is itself among the listed phases, one built by analogy with a form of Tb₁₀B₂Br₁₅.", "No lower state came from starting with parallel spins."], "on_the_method": {"known_error": "On compounds with a large volume per atom in our tests, it missed measured formation enthalpies by 0.06 eV per atom and volumes by 1.7% on average. Its competing phases and elements may have used any of our builds. Put on one zero, their energies agreed within 0.13 meV per atom in nine of ten, but about one magnetic run in fifty ended in another state."}}, "run_times": {"relaxation_and_ground_state": ["The learned potential PET-MAD, first guess at the structure, which DFT may not use (27 atoms): 14 s on 4 vCPUs (Intel Xeon).", "r²SCAN+rVV10 single point, 5 runs (27 atoms): from 19 s (36 k-points, light settings) to 76 s (144 k-points) on 16 vCPUs (Intel Xeon), summing to 3.1 min.", "r²SCAN+rVV10 relaxation (27 atoms, 60 k-points, 6 steps): 72 s on 16 vCPUs (Intel Xeon).", "r²SCAN+rVV10 single point with band energies (27 atoms, 80 k-points, bands at 194 k-points): 1.7 min on 16 vCPUs (Intel Xeon).", "Together these used 96 vCPU-minutes."]}}